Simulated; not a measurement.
{"formula": "Rb2PbO3", "space_group": "Pnma", "property": "band gap under pressure", "method": {"name": "r²SCAN, from cells of slightly less and more volume with the shape and atoms relaxed, at 0 K", "program": "dft", "known_error": "In our tests of r²SCAN on nine mostly stiff crystals without moments, the gap's dE/d ln V was on average 1.0 eV from the measured one and its dE/dP 7 meV per GPa, though a soft crystal's error per GPa can be many times that."}, "notes": ["The slopes leave out spin–orbit coupling, which can change them.", "The remaining notes are on the crystal's structure and ground state.", "The gap in r²SCAN is typically 20 to 30% too narrow, by our tests."], "values": {"gap_slope_with_pressure_meV_per_GPa": 50.2, "gap_slope_with_log_volume_eV": -2.16, "least_direct_gap_slope_with_log_volume_eV": -2.22, "hydrostatic_bulk_modulus_GPa": 43.0}, "structure": {"cell": {"a": 6.061, "b": 10.911, "c": 7.392}, "sites": [["Rb", "8d", 0.2346, 0.087, 0.1076], ["Pb", "4c", 0.2657, 0.25, 0.6571], ["O", "4c", 0.3376, 0.25, 0.3885], ["O", "8d", 0.0068, 0.1201, 0.7289]], "relaxed_in": "r²SCAN", "starting_structure": "a measured one from the Crystallography Open Database"}, "ground_state": {"method": "r²SCAN", "program": "dft", "energy_above_hull_meV_per_atom": 0, "band_gap_eV": 1.87, "band_gap_with_spin_orbit_eV": 1.88, "magnetic_order": "none"}, "notes_on_the_results": {"notes": ["With 2% less and more volume (steps of 0.02 in ln V), and the shape and atoms relaxed, the pressure changes by +0.90 and −0.82 GPa, which is a bulk modulus of 43.0 GPa. Each 1% of volume changes a by 0.22%, b by 0.37% and c by 0.40%.", "The r²SCAN gap changes by +44 meV when squeezed and by −43 meV when stretched, so dE/d ln V is −2.16 eV and dE/dP is 50.2 meV per GPa.", "The least direct gap changes by +45 meV when squeezed and by −44 meV when stretched, so its dE/d ln V is −2.22 eV and its dE/dP is 51.7 meV per GPa."]}, "run_times": {"this_property": ["r²SCAN relaxation in a fixed cell, 8 runs (24 atoms, 90 k-points): from 11 s (2 steps) to 36 s (5 steps) on 16 vCPUs (AMD EPYC), summing to 2.7 min.", "r²SCAN single point with band energies, 3 runs (24 atoms, 24 k-points, bands at 35 k-points): 9 to 13 s each on 16 vCPUs (AMD EPYC), summing to 34 s.", "Together these used 53 vCPU-minutes."]}}